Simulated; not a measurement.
{"conductor": "Au (fcc)", "space_group": "Fm-3m (225)", "shape": "a free-standing wire along [111]", "atoms_in_the_bare_cut's_repeat": "Au55", "nominal_diameter_nm_at_r²SCAN's_lattice": 1.31, "series": ["The wires of Au (fcc) along [111]", "Conductors' bare wires of about 1.25 nm in diameter"], "about": "The ballistic conductance counts the channels that are open along the current, with the atoms at rest. It's the most that this perfect periodic structure could pass, with ideal contacts, and isn't a resistivity: a real line conducts far less once it's longer than a mean free path, and roughness can scatter its surface's states most.", "method": "Plane-wave PAW DFT in VASP, in r²SCAN, PBEsol and RPBE, at 450 eV, with the datasets Au, about 11 Å of vacuum and no dipole correction. The structure is r²SCAN's, and in PBEsol and RPBE it's scaled evenly to that method's own bulk volume, without being relaxed again. The self-consistent run, which gives the work function, has a Gaussian smearing of 0.06 eV, and k-points that span 60 Å or more. In its fixed potential we took the bands and their slopes at 27 k-points in r²SCAN, on a mesh that is 3 times as fine near the Fermi level. Our own script then continued each level linearly across its cell of that mesh, found the chemical potential at 300 K, and averaged the number of open channels over the electrons' energies. The bulk's values are calculated likewise, along the same direction. The nominal diameter and cross-section are those of a cylinder that holds the conductor's atoms at the bulk's mean volume for an atom. The excess energy is at 0 K, over as much of the bulk crystal as its atoms make. 1 fΩ m² is 10⁻¹⁵ Ω m², and one quantum is 77.5 µS.", "structure_found_by": "Of the round cuts of about this diameter through the crystal, we took the one that breaks the fewest bonds for its girth, by a count of bonds and not by DFT. It keeps r²SCAN's bulk lattice along its axis, in the shortest repeat. PBEsol relaxed all its atoms, both as cut and from a shaken start with no symmetry. The shaken one ended no lower, to within 14 meV, so r²SCAN then relaxed the other. Longer repeats and other packings weren't searched, so it needn't be the lowest form, and a real wire might reconstruct or break up. r²SCAN's relaxation has 0.1 eV of smearing, and k-points that span 40 Å or more. With those it also tried a start with parallel moments and one with mixed signs. No moment of 0.1 μB stayed that lowers the cell by 3 meV, so the final runs start with no spin.", "tests": "Our sums gave free electrons' exact conductance within 1% in one, two and three dimensions, but they can miscount at a node or a small gap, usually upwards, unless the mesh there is very fine. Several metals' bulk conductances are within about 1% of those that a second code, our DFT code, gave by another method, and CoSi's and CuAl2's within 3%. A finer mesh moved most tested bulks' by at most about 1%. In six wires, of Cu, Ru, Mo, NiAl, CoSi and NbAs, a cutoff of 600 eV, 5 Å more vacuum or denser k-points in the self-consistent run moved r²SCAN's conductance by at most 1.3%, its excess energy by 0.2% and its work function by 0.09 eV (2%). Two other settings matter more. ", "lab_check": "The conductance hasn't been checked against measurements. The work functions missed our check, on 24 clean faces of ten elements, in films of 1.5 nm or more, against Derry, Kern and Worth's recommended values (as arXiv:1902.07811 quotes them). On average r²SCAN's were 0.28 eV (5.9%) off, PBEsol's 0.20 eV (4.2%) and RPBE's 0.41 eV (8.7%), mostly too low, where our mark was 5%. Their changes between faces were 38 to 43% off, against a mark of 35%, though about 89% had the right sign.", "results": {"r²SCAN": {"ballistic_conductance_along": {"[111]": {"in_quanta_of_2e2_over_h": 12.8, "per_area_of_the_cross_section_per_fOhm_m2": 0.736, "the_bulk's_per_fOhm_m2": 0.844, "over_the_bulk's": 0.872, "quanta_with_the_chemical_potential_shifted_by_eV": {"-0.2": 7.07, "-0.1": 7.49, "+0.1": 12.8, "+0.2": 11.0}, "conductivity_over_the_bulk's_if_all_states_had_one_lifetime": 0.517}}, "density_of_states_at_the_chemical_potential_per_eV_and_atom_of_the_conductor": 0.489, "the_bulk's_density_of_states": 0.27, "work_function_eV": 5.08, "excess_energy_eV_per_atom": 0.365, "excess_energy_per_nominal_surface_J_m2": 1.09}, "PBEsol": {"lengths_scaled_by": 0.9891, "ballistic_conductance_along": {"[111]": {"in_quanta_of_2e2_over_h": 12.6, "per_area_of_the_cross_section_per_fOhm_m2": 0.738, "the_bulk's_per_fOhm_m2": 0.856, "over_the_bulk's": 0.862, "quanta_with_the_chemical_potential_shifted_by_eV": {"-0.2": 6.02, "-0.1": 7.8, "+0.1": 12.8, "+0.2": 11.4}, "conductivity_over_the_bulk's_if_all_states_had_one_lifetime": 0.493}}, "density_of_states_at_the_chemical_potential_per_eV_and_atom_of_the_conductor": 0.554, "the_bulk's_density_of_states": 0.284, "work_function_eV": 5.19, "excess_energy_eV_per_atom": 0.409, "excess_energy_per_nominal_surface_J_m2": 1.25}, "RPBE": {"lengths_scaled_by": 1.0173, "ballistic_conductance_along": {"[111]": {"in_quanta_of_2e2_over_h": 12.8, "per_area_of_the_cross_section_per_fOhm_m2": 0.707, "the_bulk's_per_fOhm_m2": 0.818, "over_the_bulk's": 0.864, "quanta_with_the_chemical_potential_shifted_by_eV": {"-0.2": 6.68, "-0.1": 7.38, "+0.1": 12.4, "+0.2": 10.8}, "conductivity_over_the_bulk's_if_all_states_had_one_lifetime": 0.509}}, "density_of_states_at_the_chemical_potential_per_eV_and_atom_of_the_conductor": 0.518, "the_bulk's_density_of_states": 0.295, "work_function_eV": 4.92, "excess_energy_eV_per_atom": 0.232, "excess_energy_per_nominal_surface_J_m2": 0.67}}, "agreement_on_the_conductance_per_area": {"[111]": {"range_across_methods_as_percent_of_their_mean": 4, "it_is": "below the bulk's in every method"}}, "inside_the_wire": {"about": "In r²SCAN. The shares of the conductance along [111] weigh each state by its projections on the atoms' spheres, which favour d orbitals.", "a_bond_joins_atoms_of_the_ideal_cut_within_A": 3.5, "percent_of_the_bulk's_bonds_lost": 22, "mean_change_in_a_bond's_length_percent": -0.7, "widest_distance_across_between_nuclei_A": 11.6, "percent_of_atoms_that_lost_a_bond": 65, "percent_of_the_conductance_on_those": 67}, "structure_in_r²SCAN": {"repeat_A": [[7.1486, 0.0, 0.0]], "currents'_directions": {"[111]": [1.0, 0.0, 0.0]}, "atoms_A": [["Au", 0.0, 5.8, 10.046], ["Au", 2.362, 7.515, 10.046], ["Au", 2.362, 4.943, 8.561], ["Au", 4.787, 4.085, 10.046], ["Au", 4.787, 6.657, 11.531], ["Au", 4.787, 6.657, 8.561], ["Au", 2.362, 4.943, 11.531], ["Au", 0.0, 8.293, 11.485], ["Au", 0.0, 3.307, 8.607], ["Au", 0.0, 8.293, 8.607], ["Au", 0.0, 5.8, 7.167], ["Au", 0.0, 5.8, 12.924], ["Au", 0.0, 3.307, 11.485], ["Au", 4.726, 9.035, 10.046], ["Au", 4.726, 4.183, 7.244], ["Au", 2.423, 7.417, 12.847], ["Au", 2.423, 2.565, 10.046], ["Au", 2.423, 7.417, 7.245], ["Au", 4.726, 4.183, 12.847], ["Au", 2.457, 2.354, 6.938], ["Au", 4.692, 9.246, 13.154], ["Au", 4.692, 1.386, 8.616], ["Au", 2.457, 10.214, 8.615], ["Au", 2.457, 10.214, 11.476], ["Au", 4.692, 1.386, 11.476], ["Au", 2.457, 4.832, 5.508], ["Au", 4.692, 6.768, 14.584], ["Au", 2.457, 2.354, 13.154], ["Au", 4.692, 9.246, 6.938], ["Au", 4.692, 6.768, 5.508], ["Au", 2.457, 4.832, 14.584], ["Au", 0.171, 10.932, 10.046], ["Au", -0.171, 0.668, 10.046], ["Au", 0.171, 3.234, 5.601], ["Au", -0.171, 8.366, 14.49], ["Au", -0.171, 8.366, 5.602], ["Au", 0.171, 3.234, 14.49], ["Au", 0.0, 10.717, 12.885], ["Au", 0.0, 0.883, 7.207], ["Au", 0.0, 10.717, 7.207], ["Au", 0.0, 5.8, 4.368], ["Au", 0.0, 5.8, 15.724], ["Au", 0.0, 0.883, 12.885], ["Au", 4.952, 11.455, 11.439], ["Au", 4.952, 1.766, 5.845], ["Au", 2.196, 9.834, 14.246], ["Au", 2.196, 0.145, 8.653], ["Au", 2.196, 7.421, 15.64], ["Au", 4.952, 11.455, 8.653], ["Au", 4.952, 4.179, 4.452], ["Au", 2.196, 0.145, 11.439], ["Au", 2.196, 9.834, 5.845], ["Au", 2.196, 7.421, 4.452], ["Au", 4.952, 4.179, 15.639], ["Au", 4.952, 1.766, 14.246]]}, "run_times": ["r²SCAN relaxation of a bulk crystal, in VASP, 2 runs (1 atoms): 11 to 29 s each on 16 vCPUs (AMD EPYC, Intel Xeon).", "r²SCAN bands of a bulk crystal, in VASP (1 atoms): 140 s on 16 vCPUs (AMD EPYC).", "PBEsol relaxation of a bulk crystal, in VASP, 2 runs (1 atoms): 5 to 12 s each on 16 vCPUs (AMD EPYC).", "PBEsol bands of a bulk crystal, in VASP (1 atoms): 50 s on 16 vCPUs (AMD EPYC).", "RPBE relaxation of a bulk crystal, in VASP, 2 runs (1 atoms): 8 to 11 s each on 16 vCPUs (AMD EPYC).", "RPBE bands of a bulk crystal, in VASP (1 atoms): 76 s on 16 vCPUs (Intel Xeon).", "PBEsol relaxation of a wire, in VASP, 2 runs (55 atoms): 2,447 to 2,626 s each on 32 vCPUs (AMD EPYC).", "r²SCAN relaxation of a wire, in VASP (55 atoms): 5,167 s on 32 vCPUs (Intel Xeon).", "r²SCAN single point of a wire, in VASP, 2 runs (55 atoms): 3,093 to 3,242 s each on 32 vCPUs (AMD EPYC, Intel Xeon).", "r²SCAN bands of a wire, in VASP (55 atoms): 9,258 s on 32 vCPUs (AMD EPYC).", "r²SCAN single point of a bulk crystal, in VASP (1 atoms): 44 s on 16 vCPUs (Intel Xeon).", "PBEsol bands of a wire, in VASP (55 atoms): 5,970 s on 32 vCPUs (AMD EPYC).", "PBEsol single point of a bulk crystal, in VASP (1 atoms): 17 s on 16 vCPUs (Intel Xeon).", "RPBE bands of a wire, in VASP (55 atoms): 5,806 s on 32 vCPUs (AMD EPYC).", "RPBE single point of a bulk crystal, in VASP (1 atoms): 19 s on 16 vCPUs (Intel Xeon)."]}